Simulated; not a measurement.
{"formula": "Ba6PdAg", "space_group": "R-3", "property": "magnetic moments under pressure", "method": {"name": "r²SCAN, from cells of slightly less and more volume with the shape and atoms relaxed, at 0 K", "program": "dft", "known_error": "In our tests of r²SCAN on three strongly magnetic metals, the net moment's fall with pressure was within 12% of the measured one in two of them, but three times too small in YFe₂, and in 29 crystals whose d ln m/d ln V was 1 or more, another meta-GGA found no magnetic order in half, and typically differed by a factor of two in the rest."}, "notes": ["The remaining notes are on the crystal's structure and ground state.", "r²SCAN can give a metal moments that are too large, or that the real one lacks, and can choose the wrong order."], "caution": "The crystal's structure or ground state is in some doubt; see the notes after the results.", "structure": {"cell": {"a": 8.038, "c": 23.064}, "sites": [["Ba", "18f", -0.0008, 0.3209, 0.9192], ["Pd", "3a", 0, 0, 0], ["Ag", "3b", 0, 0, 0.5]], "relaxed_in": "r²SCAN", "starting_structure": "a calculated one from the Alexandria database"}, "values": {"log_moment_slope_with_log_volume": 0.11, "hydrostatic_bulk_modulus_GPa": 12.2}, "ground_state": {"method": "r²SCAN", "program": "dft", "energy_above_hull_meV_per_atom": 16, "magnetic_order": "ferromagnetic", "kind_of_order_is_decided_in_this_method": false}, "notes_on_the_results": {"notes": ["With 2% less and more volume (steps of 0.02 in ln V), and the shape and atoms relaxed, in the same magnetic order, the pressure changes by +0.25 and −0.24 GPa, which is a bulk modulus of 12.2 GPa. Each 1% of volume changes a by 0.36% and c by 0.29%.", "The integral of the spin density's size, which is 0.30 μB per atom, changes by −0.39% when squeezed and by +0.04% when stretched, so d ln m/d ln V is 0.11. The net moment changes by +0.038 and −0.033 μB per formula unit.", "The remaining notes are on the crystal's structure and ground state.", "The magnetic order is undecided, since no order with opposed spins was tried."]}, "run_times": {"this_property": ["r²SCAN relaxation in a fixed cell, 5 runs (8 atoms, 6×6×6 k-mesh, spin-polarised): from 78 s to 2.7 min (both of those: 2 steps) on 16 vCPUs (Intel Xeon), summing to 8.3 min."]}}